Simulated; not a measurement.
{"formula": "CdAlSbS", "space_group": "R3m", "property": "piezoelectric response", "method": {"name": "r²SCAN+rVV10, from the Berry phases and stresses of strained cells, the Born charges and the vibrations at Γ, at 0 K, with the response to a field in r²SCAN", "program": "dft", "known_error": "In our tests of r²SCAN on three crystals like wurtzite, d₃₃ was 2 to 20% from the measured one, and a soft crystal's coefficients, or those whose electrons' and atoms' parts largely cancel, can be much further off."}, "notes": ["The coefficients are the independent ones of one domain, in Voigt's notation, with x along a and y in the plane of a and b. e is for a held strain, and d for a free crystal.", "The values leave out spin–orbit coupling.", "The remaining notes are on the crystal's structure and ground state.", "Without spin–orbit coupling, a narrow gap in r²SCAN+rVV10 of a compound of Sb, Te, Hg or Tl can be too wide as well as too narrow.", "With spin–orbit coupling a gap in r²SCAN+rVV10 is usually too narrow, so it needn't be nearer the real one than the gap without."], "caution": "Some of these results are doubtful; see the notes after them.", "structure": {"cell": {"a": 4.267, "c": 20.548}, "sites": [["Cd", "3a", 0, 0, 0], ["Al", "3a", 0, 0, 0.4883], ["Sb", "3a", 0, 0, 0.8657], ["S", "3a", 0, 0, 0.3769]], "relaxed_in": "r²SCAN+rVV10", "starting_structure": "a calculated one, made by putting other elements into a structure from the Materials Project or the Crystallography Open Database and relaxing it with the learned potential PET-OMat"}, "values": {"largest_longitudinal_e_C_per_m2": 0.39, "largest_longitudinal_d_pC_per_N": 3.6, "largest_shear_d_pC_per_N": 3.5, "size_of_hydrostatic_d_pC_per_N": 3.9, "largest_longitudinal_g_mV_m_per_N": 38.3, "largest_thickness_coupling_k2_percent": 1.5, "largest_shear_thickness_coupling_k2_percent": 0.4, "largest_clamped_film_e31f_C_per_m2": 0.17, "largest_harvesting_figure_GPa": 0.3, "e_C_per_m2": {"e15": 0.06, "e22": 0.04, "e31": -0.15, "e33": -0.39}, "d_pC_per_N": {"d15": 3.0, "d22": 0.3, "d31": -0.2, "d33": -3.6}, "elastic_constants_GPa": {"C11": 96.3, "C12": 39.1, "C13": 35.3, "C33": 107, "C44": 20.0, "C14": -8.4}}, "ground_state": {"method": "r²SCAN+rVV10", "program": "dft", "energy_above_hull_meV_per_atom": 36, "magnetic_order": "none"}, "notes_on_the_results": {"notes": ["The longitudinal e is largest in size along c, at −0.39 C/m². Of that, +0.69 comes from the electrons with the atoms held, and −1.08 from the atoms' shifts, to which the vibration at 413 cm⁻¹ (64% Al and 36% S, by kinetic energy) gives −0.55.", "A plate's most nearly longitudinal thickness vibration has a coupling k² of up to 1.5%, with the plate's normal along c. Along it, the static permittivity with the cell held is 10.4, and the stiffness against stretching is 107 GPa. A shear thickness vibration's k² is up to 0.4%, with the normal along (x, y, z) = (0.00, 0.62, 0.78). Its motion is along (x, y, z) = (0.00, 0.79, −0.61), with an e of 0.11 C/m² in size and a stiffness at zero field of 34.2 GPa. The static permittivity along that normal is 10.5.", "In a film that its substrate holds in the plane, the transverse coefficient e₃₁,f, which is the charge on its faces for a stretch in the plane, is up to 0.17 C/m² in size, with the film's normal along (x, y, z) = (0.00, 0.90, 0.43). With that normal, e₃₁,f is −0.17 C/m² for a stretch along (x, y, z) = (0.00, −0.43, 0.90), against −0.10 for one across that. Of the −0.17, +0.55 comes from the electrons with the atoms held, and −0.72 from the atoms' shifts. The harvesting figure e₃₁,f²/ε is up to 0.3 GPa, with the normal along (x, y, z) = (0.00, 0.90, 0.43), where the film's relative permittivity is 10.7.", "In size, the largest longitudinal d is 3.6 pC/N, along c. The largest voltage coefficient g of a plate with electrodes on its faces, which is d over the free crystal's permittivity, both along its normal, is 38.3 mV m/N, along c. The largest shear coefficient of any cut is 3.5 pC/N in size, with the field along (x, y, z) = (0.00, 0.52, 0.85), and the shear in a plane that contains the field. The hydrostatic coefficient, which is the polarisation that an equal pressure on all sides gives, is 3.9 pC/N in size. For a field along the polar axis, in whichever sense gives the larger result, the least of the three principal strain coefficients is 0.2 pC/N. That is no further from zero than its error of 0.8 pC/N, so its sign isn't settled."]}, "run_times": {"this_property": ["r²SCAN+rVV10 finite-difference Γ-point phonons with their ground state (4 atoms, 392 k-points): 38 s on 4 vCPUs (AMD EPYC 9R45).", "r²SCAN DFPT permittivity and Born charges with their ground state (4 atoms, 392 k-points, further k-points of its own for the field's response): 1.9 min on 4 vCPUs (Intel Xeon 6975P-C).", "r²SCAN+rVV10 single point with Berry-phase polarisation, 5 runs (4 atoms, 11×11×11 k-mesh): 66 s to 1.8 min each on 4 vCPUs, summing to 7.3 min.", "Together these used 39 vCPU-minutes."]}}